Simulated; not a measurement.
{"defect": "a vacancy of S", "passivant": "O", "place": "1.5 Å into the monolayer MoS₂ from interface 1, monolayer MoS₂ under amorphous SiO₂", "stack": "amorphous SiO₂ on monolayer MoS₂", "series": ["the passivants of one S vacancy (at S10, a vacancy of S) in a stack of amorphous SiO₂ on monolayer MoS₂, by the passivant"], "model": "The clean cell has 183 atoms and is 12.7 × 11.0 Å in the plane. It repeats 6 Å of monolayer MoS₂ and 16 Å of amorphous SiO₂, with no vacuum. The periodic stack alternates unstrained monolayer MoS₂ with amorphous SiO₂, whose outermost O atoms are 14 Å apart, across van der Waals gaps. The oxide's faces have 2.9 hydroxyl groups per nm². The oxide was melted and quenched alone, between flat walls, on the learned potential NEP89, and then annealed on the learned potential PET-MAD, while a restraint kept the film from polarising along the normal. This one was chosen from 8 that r²SCAN+rVV10 relaxed, by their energies, gaps, built-in fields and odd coordinations. r²SCAN+rVV10 aged it by keeping whichever of 84 local disturbances lowered it, and relaxed its atoms and its period. It is one model of many possible local structures.", "method": "Plane-wave PAW DFT in our DFT code, with waves that fade out about a cutoff of 510 eV and end at 561, the one k-point (¼, ¼, ¼) and 0.01 eV of Gaussian smearing. The meta-GGA r²SCAN and the screened hybrid HSE06 each relaxed all the atoms, at a fixed lattice. In this stack r²SCAN has rVV10 and HSE06 has D3(BJ), and the others have no dispersion. In the model that corrects for periodic images, the sheet has its bulk crystal's permittivities over one layer's spacing, and a further 0.6 Å of vacuum, with smoothed edges, parts it from the insulator on each side. That width was fitted to the far atoms' potentials in 58 charged states of such stacks with glasses, and in five with h-BN. The learned potential PET-MAD, which knows no charge, relaxed 48 starts of the bare defect and 42 with the passivant, and proposed their forms. Rough neutral single points, and then the relaxed states' orbitals, suggested which charges could be stable with the Fermi level between about -0.3 and 2.4 eV on HSE06's scale below. No charge past ±4 was tried, nor past ±2 in a cell that differs from the clean one only by an O atom or an added H. r²SCAN relaxed the likeliest forms, and any that were built by rule, with the charge +4, +3, +2, +1, 0, −1, −2, −3 or −4 when bare and +2, +1, 0, −1 or −2 with the passivant. In each charge that the bare defect or the passivated one held, it also relaxed any new form among the lowest two that another learned potential found from those forms and 32 or more distortions. For the bare and the passivated defect that search had two rounds, whose starts and forms are counted together, repeats included. The second had more and other distortions, and handed up to twice as many forms to r²SCAN. HSE06 relaxed the lowest of them, and further starts. Each charge's lowest state was then solved again with a free spin and a search for lower electronic states. A charge counts only if it stays at the defect, and its periodic images are removed by this study's own solution of Komsa and Pasquarello's model for layered dielectrics. The single points are only of the charges that HSE06 holds. So small a cell can't show a shallow level. A layer's band edges are calculated apart, in the same functional on a k-mesh, and lined up by the potential at its inner atoms. They are the bulk material's, and lack a thin layer's confinement, though a monolayer's are those of the lone sheet. A crystal's have r²SCAN's shift from spin–orbit coupling, which nothing else has, and a glass's lie in the tails of its bands. No energy has vibrations or temperature.", "known_errors": "Against 10 measured activation energies of H₂'s reaction with dangling bonds and of the H's loss, with zero-point terms, HSE06 was 0.35 eV off on average (16% of their size). That missed our marks, but beat predicting no change between like cases. The others' mean misses were: HISS 0.36 eV (17%), r²SCAN 0.39 eV (18%). At the Si and Ge of a channel, its barriers counted from H₂ in the gas were on average 0.33 eV too low (21%), and its energies to free an H atom 0.48 eV too high (18%). Some of the measured barriers count from H₂ dissolved in the oxide, which could move that first error by 0.1 eV (6%) either way. Those are all in Si, SiGe, SiC or SiO₂, and no other material's, passivant's or step's energy was checked. r²SCAN's anharmonic X–H stretches were on average 2.6% from 12 measured ones, some of them on free surfaces. That failed our check, as it did no better between like cases than predicting no change. Against 10 measured levels of dangling bonds at Si and SiC under SiO₂, HSE06 was 0.58 eV off on average (28% of the gap). That failed our check, as it did no better between like cases than predicting no change. On Si its +1/0 levels were on average 0.31 eV too low (28%), and its 0/−1 levels 0.13 eV too high (12%). On SiC those of a C adatom over a second-layer C, which may not be the measured centre, were 2.01 eV too high (62%). Against 46 measured levels of main-group defects in bulk crystals, placed in the middle of such stacks' channels, HSE06 gave a value for 43, and was 0.13 eV off on average (7% of the gap). That missed our marks, but beat predicting no change between like cases. Against 24 measured levels of transition metals placed likewise, HSE06 was 0.18 eV off on average (13% of the gap). That passed our check. Against 9 measured levels in insulators, which are less surely assigned, HSE06 gave a value for 7, and was 0.54 eV off on average (8% of the insulator's calculated gap), mostly too low. That missed our marks, but beat predicting no change between like cases. Against 36 measured valence offsets at insulators, HSE06 was 0.73 eV off on average (36% of their size), mostly too low. That missed our marks, but beat predicting no change between like cases. HSE06's isotropic hyperfine couplings were a median of 22% from 9 measured ones. That missed our marks, but beat predicting no change between like cases. This stack's HSE06 barrier for holes from MoS₂ into amorphous SiO₂, as a mean over its interfaces, is 1.17 eV (30%) under one laboratory's measurement. A 4×4 k-mesh moved r²SCAN's formation energies of seven defects by up to 0.03 eV (about 1%) in a stack on Si that is 12 Å wide, and a Si vacancy's by 0.18 eV (about 5%) in one of 11 Å. The search for forms had one round unless the method says two, and it can miss a lower one, above all in a glass. After one round, a harder search put some charge over 0.1 eV lower in r²SCAN in 18 of 70 random defects, by 0.55 eV on average (19% of those formation energies) and up to 1.3. After two, a third round did so in 8 of 50 others, by 0.47 eV on average (23% of those formation energies) and up to 1.0. A state with fewer than two unpaired electrons had our DFT code's light search for lower electronic states, and its standard one lowered none of 180 such states. In 139 defects, VASP's r²SCAN levels on the same structures differed by 0.02 eV on average (0.8% of the first layer's HSE06 gap). In 73 cases drawn at random, a wider search from another seed found a passivated form over 0.1 eV lower in r²SCAN for 21, by up to 3.44 eV (74% of its binding energy). In 69 cases, VASP's r²SCAN binding energy on the same structures differed by 0.03 eV on average (0.5%).", "notes": ["Bare: In r²SCAN charge −2 lies 0.21 eV lower, by its relaxation alone, once the defect has moved to a site nearby, which isn't counted here.", "Bare: In charge −2 the atoms ended in different forms in HSE06 and r²SCAN, so part of their difference is one of structure.", "Bare: In HSE06's charge −2 the whole sheet has slid along the film, as only so small a cell allows. That is in its energy.", "Bare: HSE06's charge −1 has opposed spins, and is a broken-symmetry state.", "Bare: At a level outside the gap of monolayer MoS₂, one of the two charges would in time give its carrier to those bands. It stays at the defect here, since this thin cell's gap is wider or its own atoms hold it.", "With the passivant: None of the other charges that were tried gave HSE06 a deep level in that range. This cell can't show a shallow level.", "Bare: In HSE06's charge −2 the atoms that have moved or rebonded reach nearly or right across the cell, so that form may need its own periodic images. "], "conventions": "Edges, levels and orbitals count from each functional's own valence edge of monolayer MoS₂, where that layer comes nearest to the bare defect. A built-in field makes that edge vary with depth, which moves any energy that changes the charge. A binding energy is what it takes to remove the passivant, and a reaction energy is negative where passivation gives energy off. An energy at an edge or at mid-gap has the Fermi level there in monolayer MoS₂, and each defect in its lowest held charge. Atoms keep their numbers in the clean stack, added ones follow those, and z runs across the layers. Each near atom is at its periodic image nearest the defect, so a bond may cross the cell's edge. An IAO charge is an atom's charge in our DFT code's intrinsic atomic orbitals.", "band_edges_eV": {"HSE06": {"monolayer MoS₂": {"valence": 0.0, "conduction": 2.12}, "amorphous SiO₂": {"valence": -2.7, "conduction": 4.77}}, "HISS": {"monolayer MoS₂": {"valence": 0.0, "conduction": 2.14}, "amorphous SiO₂": {"valence": -3.33, "conduction": 5.22}}, "TASK": {"monolayer MoS₂": {"valence": 0.0, "conduction": 1.76}, "amorphous SiO₂": {"valence": -2.31, "conduction": 6.19}}, "r²SCAN": {"monolayer MoS₂": {"valence": 0.0, "conduction": 1.73}, "amorphous SiO₂": {"valence": -2.06, "conduction": 4.18}}}, "binding_energy_eV": {"against a free O atom": {"with both in charge 0": {"HSE06": 6.84, "HISS": 6.64, "r²SCAN": 7.14}, "at the valence edge": {"HSE06": 6.84, "HISS": 6.64, "r²SCAN": 7.14}, "at mid-gap": {"HSE06": 6.84, "HISS": 6.64, "r²SCAN": 7.14}, "at the conduction edge": {"HSE06": 6.17, "HISS": 5.63, "r²SCAN": 6.73}}}, "reaction_energy_at_mid-gap_eV": {"exchanging atoms with O₂ molecules": {"HSE06": -4.12, "HISS": -4.11, "r²SCAN": -4.3}, "from H₂O, giving off H₂": {"HSE06": -1.5, "HISS": -1.35, "r²SCAN": -1.82}}, "effect on the gap of monolayer MoS₂": {"bare, it has a deep level in the gap; with the passivant, it is neutral across the gap": ["HSE06", "HISS", "r²SCAN"]}, "lowest_held_charges_as_the_Fermi_level_rises_through_that_gap": {"bare": {"HSE06": ["0", "−1"], "HISS": ["0", "−1", "−2"], "TASK": ["0", "−1"], "r²SCAN": ["0", "−1"]}, "passivated": {"HSE06": ["0"], "HISS": ["0"], "r²SCAN": ["0"]}}, "charge_transition_levels_eV": {"bare": {"+1/0": {"HSE06": -0.06, "HISS": -0.05, "TASK": -0.15}, "0/−1": {"HSE06": 1.45, "HISS": 1.18, "TASK": 1.44, "r²SCAN": 1.33}, "−1/−2": {"HSE06": 2.13, "HISS": 2.09, "TASK": 2.14, "r²SCAN": 2.09}}, "passivated": "No deep level was found."}, "agreement_of_the_functionals": {"spread_of_the_binding_energy_at_mid-gap": "0.50 eV, or 7% of HSE06's binding energy", "all_give_the_reaction_with_the_elements_one_sign": true, "all_give_one_effect_on_the_gap": true}, "bare_at_mid-gap_in_HSE06": [{"charge": "0", "net_spin_moment_mu_B": 0, "atoms": [{"atom": "Mo23", "bonds_angstrom": {"S11": 2.355, "S25": 2.373, "S14": 2.377, "S24": 2.381, "S13": 2.385}, "iao_charge": 0.37, "iao_charge_in_the_clean_stack": 0.41}, {"atom": "Mo9", "bonds_angstrom": {"S11": 2.356, "S4": 2.37, "S3": 2.372, "S5": 2.376, "S2": 2.383}, "iao_charge": 0.38, "iao_charge_in_the_clean_stack": 0.41}, {"atom": "Mo20", "bonds_angstrom": {"S11": 2.356, "S7": 2.371, "S22": 2.372, "S8": 2.374, "S21": 2.383}, "iao_charge": 0.38, "iao_charge_in_the_clean_stack": 0.41}], "distances_across_the_defect_angstrom": {"Mo23–Mo20": 3.08, "Mo23–Mo9": 3.08, "Mo9–Mo20": 3.08}, "largest_move_of_a_host_atom_angstrom": {"within 5 Å": 0.13, "beyond": 0.13}, "localised_orbitals": [{"eV": -0.2, "spin": "both", "filling": 1.0, "share_on_the_near_atoms": 0.49, "largest_shares": {"Mo9": 0.1, "Mo20": 0.1, "Mo23": 0.09, "Mo29": 0.04}}, {"eV": 1.76, "spin": "both", "filling": 0.0, "share_on_the_near_atoms": 0.78, "largest_shares": {"Mo20": 0.26, "Mo23": 0.2, "Mo9": 0.11}}, {"eV": 1.79, "spin": "both", "filling": 0.0, "share_on_the_near_atoms": 0.79, "largest_shares": {"Mo9": 0.27, "Mo23": 0.18, "Mo20": 0.12}}], "included_correction_for_periodic_images_eV": 0.0}], "passivated_in_HSE06": [{"charge": "0", "net_spin_moment_mu_B": 0, "atoms": [{"atom": "O184", "bonds_angstrom": {"Mo23": 2.047, "Mo9": 2.05, "Mo20": 2.05}, "bond_angles_degrees": [95.6, 95.6, 95.7], "iao_charge": -0.68}], "new_bonds_angstrom": {"Mo9–O184": 2.05, "Mo20–O184": 2.05, "Mo23–O184": 2.05}, "largest_move_of_a_host_atom_angstrom": {"within 5 Å": 0.18, "beyond": 0.08}, "included_correction_for_periodic_images_eV": 0.0, "near_atoms_angstrom": {"O184": [0.0, 0.0, 0.0], "Mo23": [0.0, 1.75, -1.06], "Mo9": [-1.52, -0.88, -1.06], "Mo20": [1.52, -0.87, -1.06], "S11": [0.0, 0.0, -2.7], "S7": [1.55, -2.67, 0.51], "S4": [-3.11, 0.0, 0.5], "S24": [1.55, 2.69, 0.52], "S2": [-1.56, -2.68, 0.52], "S21": [3.11, -0.01, 0.52], "S13": [-1.55, 2.69, 0.52], "Mo6": [0.0, -3.64, -1.01], "Mo35": [3.16, 1.82, -1.01], "Mo12": [-3.16, 1.82, -1.02], "S25": [1.57, 2.74, -2.55], "S8": [1.59, -2.73, -2.55], "S3": [-1.6, -2.74, -2.55]}}], "charges_tried_and_not_held_with_the_passivant": {"HSE06": {"+1": "a hole lay in the stack's own filled states, wholly or in part"}, "r²SCAN": {"+2": "a hole lay in the stack's own filled states, wholly or in part", "+1": "a hole lay in the stack's own filled states, wholly or in part", "−1": "an electron lay in the stack's own empty states, wholly or in part", "−2": "an electron lay in the stack's own empty states, wholly or in part"}}, "run_times": ["r²SCAN relaxation in our DFT code, 29 runs (182 to 183 atoms): 63 to 773 s each on 16 vCPUs (AMD EPYC, Intel Xeon).", "search of the defect's forms with the learned potential PET-MAD, 4 runs (182 to 183 atoms): 61 to 198 s each on 16 vCPUs (AMD EPYC, Intel Xeon).", "r²SCAN single point with a search for lower states in our DFT code, 4 runs (182 to 183 atoms): 199 to 574 s each on 16 vCPUs (AMD EPYC).", "r²SCAN rough single points on the proposed forms in our DFT code, 3 runs (182 to 183 atoms): 58 to 88 s each on 16 vCPUs (AMD EPYC 9755, Intel Xeon, Intel Xeon 6975P-C).", "relaxations with a learned potential, and not DFT, 8 runs (182 to 183 atoms): 3 to 11 s each on one shared H100.", "HSE06 relaxation in our DFT code (183 atoms): 453 s on 16 vCPUs (AMD EPYC).", "HSE06 single point with a search for lower states in our DFT code (183 atoms): 909 s on 16 vCPUs (AMD EPYC).", "HSE06 relaxation in our DFT code, 4 runs (182 atoms): 26 to 45 s each on one H200.", "HSE06 relaxation in our DFT code, 5 runs (182 to 183 atoms): 13 to 54 s each on one H100.", "HSE06 single point with a search for lower states in our DFT code, 2 runs (182 to 183 atoms): 35 to 42 s each on one H100.", "HSE06 single point with a search for lower states in our DFT code, 3 runs (182 atoms): 43 to 72 s each on one H200.", "HISS single point with a search for lower states in our DFT code, 2 runs (182 to 183 atoms): 58 to 76 s each on one H100.", "HISS single point with a search for lower states in our DFT code (183 atoms): 1,029 s on 16 vCPUs (AMD EPYC).", "HISS single point with a search for lower states in our DFT code, 3 runs (182 atoms): 88 to 121 s each on one H200.", "TASK single point with a search for lower states in our DFT code, 5 runs (182 to 183 atoms): 193 to 623 s each on 16 vCPUs (AMD EPYC).", "r²SCAN relaxation in our DFT code, 7 runs (183 atoms): 14 to 27 s each on one H100.", "r²SCAN single point with a search for lower states in our DFT code (183 atoms): 18 s on one H100."]}